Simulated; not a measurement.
{"formula": "ScMg2Ni", "space_group": "I4/mmm", "property": "plasma frequency and Fermi velocity", "method": {"name": "r²SCAN", "program": "The DFT code and BoltzTraP2 26.3.1", "known_error": "In our tests on 28 metals, its plasma frequencies missed the measured ones by 13% in the median and were mostly too high, most of all in the magnets Fe and FeSn, at 1.7 and 2.6 times the measured."}, "notes": ["BoltzTraP2 interpolated the bands from 840 irreducible k-points. The sums over the Fermi surface are at 300 K, without spin–orbit coupling. The plasma frequency is Drude's, unscreened. All electrons are taken to have one mean free path λ, which isn't calculated. Correlations that make electrons heavier are left out."], "structure": {"cell": {"a": 4.456, "c": 15.136}, "sites": [["Sc", "4e", 0, 0, 0.157], ["Mg", "4c", 0, 0.5, 0], ["Mg", "4e", 0, 0, 0.3529], ["Ni", "4d", 0, 0.5, 0.25]], "relaxed_in": "r²SCAN", "starting_structure": "a calculated one from the Alexandria database"}, "values": {"plasma_frequency_eV": 4.79, "rms_fermi_velocity_1e5_m_per_s": 5.17, "resistivity_times_mean_free_path_1e-16_ohm_m2": 11.5, "lowest_plasma_frequency_eV": 4.2, "highest_plasma_frequency_eV": 5.06, "resistivity_times_mean_free_path_along_best_axis_1e-16_ohm_m2": 10.7, "resistivity_times_mean_free_path_along_worst_axis_1e-16_ohm_m2": 13.9}, "ground_state": {"method": "r²SCAN", "program": "dft", "energy_above_hull_meV_per_atom": 48, "magnetic_order": "none"}, "notes_on_the_results": {"notes": ["The plasma frequency is 5.06 eV in the ab plane and 4.20 along c, with a root mean square of 4.79. On their own k-mesh, these sums have 0.62 states per eV and atom at the Fermi level.", "The resistivity times λ is 10.7 × 10⁻¹⁶ Ω m² in the ab plane and 13.9 along c, with a harmonic mean of 11.5."]}, "run_times": {"this_property": ["r²SCAN single point with band energies (8 atoms, 400 k-points, bands at 60 k-points): 10 s on 4 vCPUs (AMD EPYC).", "r²SCAN single point with band energies, 6 runs (8 atoms, 400 k-points): from 6 s (bands at 161 k-points) to 16 s (bands at 840 k-points) on 16 vCPUs (AMD EPYC), summing to 71 s.", "BoltzTraP2, band interpolation and Boltzmann transport, 4 runs (8 atoms, 7 bands): from 8 s (60 irreducible k-points) to 13 s (840 irreducible k-points) on 4 vCPUs (AMD EPYC), summing to 38 s.", "Together these used 22 vCPU-minutes."]}}